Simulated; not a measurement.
{"formula": "Ca2PdZn", "space_group": "P2_1/m", "property": "plasma frequency and Fermi velocity", "method": {"name": "r²SCAN", "program": "The DFT code and BoltzTraP2 26.3.1", "known_error": "In our tests on 28 metals, its plasma frequencies missed the measured ones by 13% in the median and were mostly too high, most of all in the magnets Fe and FeSn, at 1.7 and 2.6 times the measured."}, "notes": ["BoltzTraP2 interpolated the bands from 2162 irreducible k-points. The sums over the Fermi surface are at 300 K, without spin–orbit coupling. The plasma frequency is Drude's, unscreened. All electrons are taken to have one mean free path λ, which isn't calculated. Correlations that make electrons heavier are left out."], "structure": {"cell": {"a": 5.87, "b": 4.324, "c": 8.329, "beta": 109.73}, "sites": [["Ca", "2e", 0.2039, 0.25, 0.4259], ["Ca", "2e", 0.7239, 0.25, 0.9313], ["Pd", "2e", 0.1612, 0.25, 0.7814], ["Zn", "2e", 0.6498, 0.25, 0.2794]], "relaxed_in": "r²SCAN", "starting_structure": "a calculated one from the Open Quantum Materials Database"}, "values": {"plasma_frequency_eV": 4.39, "rms_fermi_velocity_1e5_m_per_s": 5.66, "resistivity_times_mean_free_path_1e-16_ohm_m2": 15.8, "lowest_plasma_frequency_eV": 3.42, "highest_plasma_frequency_eV": 5.35, "resistivity_times_mean_free_path_along_best_axis_1e-16_ohm_m2": 11.2, "resistivity_times_mean_free_path_along_worst_axis_1e-16_ohm_m2": 22.2}, "ground_state": {"method": "r²SCAN", "program": "dft", "energy_above_hull_meV_per_atom": 1, "magnetic_order": "none"}, "notes_on_the_results": {"notes": ["The plasma frequency is 5.35 eV along b, 4.17 at 3° from [101] and 3.42 at 18° from [10−1], with a root mean square of 4.39. On their own k-mesh, these sums have 0.57 states per eV and atom at the Fermi level.", "The resistivity times λ is 11.2 × 10⁻¹⁶ Ω m² along b, 17.7 at 9° from [101] and 22.2 at 11° from [10−1], with a harmonic mean of 15.8."]}, "run_times": {"this_property": ["r²SCAN single point with band energies, 8 runs (8 atoms, 240 k-points): from 11 s (bands at 112 k-points) to 23 s (bands at 1,081 k-points) on 16 vCPUs (AMD EPYC), summing to 2.5 min.", "BoltzTraP2, band interpolation and Boltzmann transport, 4 runs (8 atoms, 6 bands): from 5 s (112 irreducible k-points) to 25 s (2,162 irreducible k-points) on 4 vCPUs (AMD EPYC), summing to 44 s.", "Together these used 43 vCPU-minutes."]}}